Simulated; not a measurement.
{"step": "NHNH* → 2 NH*", "face": "HfN(100)", "about": "Part of a network of reactions for the thermal atomic layer deposition of HfN on itself. The slab was cut from the crystal at rev-vdW-DF2's lattice (a = 4.529 Å), and is 6.9 Å thick, with its lowest 50% of atoms held and Hf and N outermost. In rev-vdW-DF2 it had the lowest surface energy of 6 endings with the film's own formula, of 6 low-index faces that aren't polar, each in its smallest cell. In rev-vdW-DF2's tests of this slab with Cl, CO and an adatom, a finer k-mesh than the energies' moved an energy of adsorption by up to 0.02 eV (1.1%), a wider cell (where the site was the same) by 0.01 eV (0.6%), and more held layers by 0.07 eV (3.0%), where the percentages are of those energies' mean size. Its low work function can bring the program's warning of density in the vacuum, but 7.5 Å more vacuum moved the energies of NH₃, NH₂ and Br by at most 0.001 eV (0.1% of their binding). Vibrations are taken on a rigid slab, so by the reduced mass the stretch of a bond to one of its N, other than H's, can be a quarter or more too low.", "method": "Plane-wave PAW DFT in our DFT code. rev-vdW-DF2 made the structures and vibrations, from starts that learned potentials proposed, and r²SCAN+rVV10, optB88-vdW and RPBE are single points on those structures. optB88-vdW is close kin to rev-vdW-DF2, so their agreement shows little, and RPBE has no dispersion, so it binds large fragments too weakly. A star marks what is adsorbed. Each fragment is alone in its cell on a clean face, where a film that grows is crowded and rough. Energies are electronic, with no zero-point energy unless they say so. The slab is Hf40N40, with its lowest 40 atoms held, in a cell of 1.03 nm² by 22.5 Å, with a dipole correction. Its k-mesh is 2×2 shifted for structures and 3×3 for energies, which are extrapolated from a Gaussian smearing of 0.2 eV. Each energy had a search for lower electronic states. rev-vdW-DF2's also tested for a magnet, and the other methods have spin only where it found one. Wavenumbers are with the slab held still, so by the reduced mass the stretch of a bond to one of its atoms is too low, by up to about half where that atom is much the lighter. Reactants and products are each at their lowest found, and apart, from runs that aren't among those timed here. Free molecules and solids were relaxed in rev-vdW-DF2 too, in cells and meshes of their own, and each method has one cutoff for them and the slab. Atoms count as bonded within 1.22 times the sum of their covalent radii plus 0.1 Å, and hollows of different stacking aren't told apart.", "search": "The learned potential PET-MAD began 18 scans and 40 guesses with the bonds half made, and refined the lowest, which it also tried at 24 other places. Another learned potential climbed from 32 copies of the lowest tops. DFT tried 2 of the lowest paths, and a lower one may exist. Moves between sites and conformers are taken to be faster than the step. One calculator jumped between all these structures, which is the likely cause of any warning on its trajectory's energy.", "known_errors": ["Against 15 barriers of small molecules on Ru, Rh, Ir and NiAl, derived from measurements (three are those of functionals that match molecular beams, one of them RPBE), the mean absolute error was 0.41 eV (46% of the mean size) in rev-vdW-DF2, 0.50 (55%) in r²SCAN+rVV10, 0.35 (39%) in optB88-vdW and 0.16 (18%) in RPBE. On average rev-vdW-DF2 put the 7 from the gas 0.56 eV (77%) too low, the 5 splittings on the surface 0.29 eV (31%) too low and the 3 recombinations 0.28 eV (22%) too high. In rev-vdW-DF2, 29 differences between them of over 0.2 eV (0.87 on average) were 58% off, and 86% had the right sign. So rev-vdW-DF2 missed our pass mark (0.2 eV and 25%, with differences under 50% off and 85% right in sign). RPBE met it. Trends between faces are barely tested. No measured case had a halogen, a precursor or a large ligand, or was on Mo or a silicide.", "A random 162 steps were searched again on PET-MAD alone, about three times as hard and from another seed. In rev-vdW-DF2 its top was over 0.1 eV lower (about 14% of a typical barrier) in 24, and that much higher in 11. Only 10 of the lower ones were converged saddles that lead to the products, and those were at most 0.5 eV lower.", "As a test of the program alone, VASP made r²SCAN+rVV10 single points on the same structures for 1099 steps of smaller fragments without spin. Its barriers differed from our DFT code's by a mean 0.004 eV (0.6% of their mean size), and by at most 0.03."], "outcome": "The top is a saddle that was converged on DFT's forces, with a negative curvature along its mode. DFT relaxations from its two sides gave the structures before and after it. Those could stop at 0.05 eV/Å, so either may be a shelf and no true minimum.", "top_above_the_reactants_eV": {"rev-vdW-DF2": 1.1, "r²SCAN+rVV10": 1.07, "optB88-vdW": 1.02, "RPBE": 1.21, "range": "0.19 eV, 17% of their mean size (0.08 eV without RPBE)"}, "top_above_the_free_molecule_eV": {"rev-vdW-DF2": -1.97, "r²SCAN+rVV10": -2.42, "optB88-vdW": -2.2, "RPBE": -1.21, "range": "1.21 eV, 62% of their mean size (0.45 eV without RPBE)", "signs": "agree"}, "reaction_energy_eV": {"rev-vdW-DF2": -0.41, "r²SCAN+rVV10": -0.78, "optB88-vdW": -0.64, "RPBE": -0.83, "range": "0.42 eV, 63% of their mean size (0.37 eV without RPBE)", "signs": "agree"}, "rates": {"about": "By transition-state theory, at kT/h over the highest in free energy of the top and the two sides, with no tunnelling, diffusion or count of equivalent paths. Where two fragments meet, a constant is per site, and is to be multiplied by both coverages. The adsorbate's atoms vibrate harmonically on a rigid slab, with imaginary modes and those under 50 cm⁻¹ raised to that, which understates the entropy of what is loosely bound.", "°C": [200, 300, 400], "forward": {"rev-vdW-DF2_zero_point_change_to_the_top_eV": -0.09, "rev-vdW-DF2_prefactor_over_the_top_at_300_°C_per_s": "5.9e+12", "log10_rate_constant_per_s": {"rev-vdW-DF2": [2.0, 3.9, 5.3], "r²SCAN+rVV10": [2.3, 4.1, 5.5], "optB88-vdW": [2.8, 4.6, 5.9], "RPBE": [0.8, 3.0, 4.5], "range": [2.0, 1.6, 1.4], "range_without_RPBE": [0.8, 0.7, 0.6]}}, "backward": {"rev-vdW-DF2_zero_point_change_to_the_top_eV": 0.0, "rev-vdW-DF2_prefactor_over_the_top_at_300_°C_per_s": "8.8e+11", "log10_rate_constant_per_s": {"rev-vdW-DF2": [-4.1, -1.3, 0.7], "r²SCAN+rVV10": [-7.8, -4.3, -1.9], "optB88-vdW": [-5.7, -2.7, -0.5], "RPBE": [-9.8, -6.0, -3.3], "range": [5.7, 4.7, 4.0], "range_without_RPBE": [3.7, 3.0, 2.6]}}, "from_the_gas": {"about": "Of an ideal gas that is trapped at every collision, and then either leaves or takes this step, on 15 sites a nm².", "collisions_per_site_and_s_at_10_Pa": [15000.0, 13000.0, 12000.0], "log10_chance_per_collision": {"rev-vdW-DF2": [0.0, 0.0, 0.0], "r²SCAN+rVV10": [0.0, 0.0, 0.0], "optB88-vdW": [0.0, 0.0, 0.0], "RPBE": [0.0, 0.0, 0.0], "range": [0.0, 0.0, 0.0], "range_without_RPBE": [0.0, 0.0, 0.0]}}}, "in_rev-vdW-DF2": {"apart": {"NHNH*": "N to 1 Hf (×2)", "NH*": "N to 1 Hf"}, "along_the_path": {"before": {"eV_against_the_top_on_the_structures_mesh": -0.58, "parting_N1–N3_Å": 1.49, "bonded": "N to 2 Hf (×2)"}, "top": {"eV_against_the_top_on_the_structures_mesh": 0.0, "parting_N1–N3_Å": 1.93, "bonded": "N to 2 Hf (×2)"}, "after": {"eV_against_the_top_on_the_structures_mesh": -1.66, "parting_N1–N3_Å": 2.92, "bonded": "N to 2 Hf (×2)"}}, "at_the_top": {"bonds_to_the_slab_Å": {"N1–Hf(s)": [2.22, 2.24], "N3–Hf(s)": [2.21, 2.25]}, "own_bonds_Å": {"N1–H2": 1.03, "N3–H4": 1.03}, "bader_charge_e": -1.5, "bader_charges_e": {"N1": -1.07, "H2": 0.32, "N3": -1.07, "H4": 0.32}, "work_function_eV": {"clean": 2.87, "with_it": 2.95}, "d_band_centre_of_the_bonded_atoms_when_clean_eV": 1.44, "largest_move_of_a_slab_atom_Å": 0.33, "wavenumbers_cm-1": "537i 246 249 285 427 456 524 526 869 879 3364 3369", "structure_Å": "N1 0.00 0.00 1.74; H2 0.03 0.44 2.67; N3 1.72 -0.87 1.74; H4 2.07 -0.57 2.66; Hf(s) 1.44 0.72 0.18; Hf(s) -1.46 -0.24 0.09; Hf(s) 2.41 -2.17 0.09"}}, "notes": ["No barrier was sought between the gas and its adsorbed state."], "run_times": ["a search for a fragment's poses with the learned potential PET-MAD (84 atoms): 233 s on 16 vCPUs (Intel Xeon).", "a search for a step's saddles with the learned potential PET-MAD (84 atoms): 900 s on 16 vCPUs (Intel Xeon).", "rev-vdW-DF2 search for a saddle and its ends in our DFT code, with the learned potential PET-MAD choosing the steps (84 atoms): 983 s on 16 vCPUs (Intel Xeon).", "rev-vdW-DF2 relaxation of a slab in our DFT code (80 atoms): 41 s on 16 vCPUs (AMD EPYC).", "rev-vdW-DF2 single point on a slab in our DFT code, with a search for lower electronic states, 3 runs (80 to 84 atoms): 29 to 598 s each on 16 vCPUs (AMD EPYC).", "r²SCAN+rVV10 single point on a slab in our DFT code, with a search for lower electronic states, 2 runs (80 to 84 atoms): 251 to 399 s each on 16 vCPUs (AMD EPYC, Intel Xeon).", "optB88-vdW single point on a slab in our DFT code, with a search for lower electronic states, 2 runs (80 to 84 atoms): 110 to 164 s each on 16 vCPUs (Intel Xeon).", "RPBE single point on a slab in our DFT code, with a search for lower electronic states, 2 runs (80 to 84 atoms): 51 to 101 s each on 16 vCPUs (AMD EPYC, Intel Xeon).", "searches for saddles and their ends with a learned potential, and not DFT (84 atoms): 14 s on one shared H100.", "rev-vdW-DF2 force constants of an adsorbate by finite differences in our DFT code (84 atoms): 383 s on 16 vCPUs (AMD EPYC)."]}